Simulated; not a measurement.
{"formula": "Rb2LiRuBr6", "space_group": "C2/m", "property": "Mössbauer parameters", "of": {"nucleus": "99Ru"}, "method": {"name": "r²SCAN+rVV10", "program": "dft", "known_error": "In our tests its isomer shifts missed 11 measured ones by 0.06 mm/s on average, of a range of 1.9."}, "notes": ["The parameters are for atoms at rest. Velocities are for the γ ray of 89.4 keV. The coupling is eQVzz, for the excited level's tabulated quadrupole moment Q of +231 mb (Stone, IAEA, INDC(NDS)-0833, 2021).", "The hyperfine field rests on the calculated magnetic order, leaves out its orbital and dipolar parts, which can be as large, and isn't given as a value. In our tests on two oxides, with parallel spins, it was 0.9 and 2.9 times the measured one.", "The isomer shift is against Ru metal, from the density at the nucleus by a straight line that is fitted to the measured shifts of 11 sites. Four of those are complex ions, which we calculated in salts of our own choice. We haven't compared this nucleus's calculated couplings with measured ones.", "The gradients are those of the magnetic state, whose order, uneven filling of the orbitals or slight distortion can give a site a gradient or an asymmetry that the structure's symmetry forbids.", "The gradient at Ru depends on how its open d shell is filled, which spin–orbit coupling, left out here, can change. In our tests on four salts of Fe with nearly degenerate d orbitals, the splittings were mostly 1.6 to 3 times too large.", "The remaining notes are on the crystal's structure and ground state.", "Without a U, the gap in r²SCAN+rVV10 of a compound with moments on an open d shell can be several times too narrow.", "r²SCAN+rVV10 can choose the wrong magnetic order, or give one to a crystal that really has none."], "caution": "The crystal's structure or ground state is in some doubt; see the notes after the results.", "structure": {"cell": {"a": 12.604, "b": 7.296, "c": 6.281, "beta": 92.73}, "sites": [["Rb", "4i", 0.3302, 0, 0.2669], ["Li", "2a", 0, 0, 0], ["Ru", "2c", 0, 0, 0.5], ["Br", "4i", 0.1641, 0, 0.749], ["Br", "8j", 0.0804, 0.2454, 0.2755]], "relaxed_in": "r²SCAN+rVV10", "starting_structure": "a calculated one, made by putting other elements into a structure from the Materials Project or the Crystallography Open Database and relaxing it with the learned potential PET-OMat"}, "values": {"sites": {"Ru": {"isomer_shift_mm_per_s": -0.7, "quadrupole_coupling_mm_per_s": 1.33, "Vzz_1e21_V_per_m2": 17.2, "asymmetry": 0.36, "Vzz_axis": "at 54° to its shortest bond (to Br)", "contact_hyperfine_field_T": null}}}, "ground_state": {"method": "r²SCAN+rVV10", "program": "dft", "energy_above_hull_meV_per_atom": 1, "magnetic_order": "antiferromagnetic", "kind_of_order_is_decided_in_this_method": false}, "notes_on_the_results": {"notes": ["At Ru the calculation gives a contact hyperfine field of size 18.8 T.", "By Löwdin's projections, Ru's d orbitals hold 6.94 electrons, and dxy + dx²−y² − (dxz + dyz)/2 − dz² is +0.54, with z along the axis of Vzz. These counts move charge from anions to cations, so they compare only between sites with like neighbours, and to about 0.03 electron. A positive imbalance makes Vzz more positive, but uneven p orbitals, which aren't counted, often outweigh it.", "The remaining notes are on the crystal's structure and ground state.", "The crystal's relaxation began in space group P-3m1 with 10 atoms in the primitive cell, and didn't keep that symmetry.", "The magnetic order is undecided, since the lowest states are too close to rank with confidence.", "The ground state leaves out spin–orbit coupling, which is strong on Ru, and can change or remove the moments, and with them the order and any gap."]}, "run_times": {"this_property": ["r²SCAN+rVV10 single point with electric field gradients (20 atoms, 108 k-points, spin-polarised): 89 s on 16 vCPUs (Intel Xeon).", "r²SCAN+rVV10 single point (20 atoms, 108 k-points, spin-polarised): 33 s on 16 vCPUs (AMD EPYC).", "Together these used 33 vCPU-minutes."]}}